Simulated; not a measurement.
{"formula": "Bi2Se3", "space_group": "Pnma", "property": "band gap", "method": {"name": "HSE06, without phonons or spin–orbit coupling, but for the values that name the coupling", "program": "dft", "known_error": "In our tests on 56 compounds of Tl, Pb or Bi, HSE06 without spin–orbit coupling missed the measured gap by 0.5 eV on average, and was usually too wide."}, "notes": ["HSE06's band edges were sought on its k-mesh, at points where the ground state's bands lie at or near their edges, and where its own levels pointed to a narrower gap. So a place that symmetry doesn't fix is usually taken from those bands, and is only rough.", "The change that spin–orbit coupling makes to the gap is from HSE06 made self-consistent with it.", "HSE06's band edges weren't searched for again with the coupling, so its gap with that may really be narrower.", "In our tests on 16 gaps under 4 eV, HSE06 with the coupling was 0.2 eV narrower than measured on average, and it can be 1 eV narrower in an ionic crystal.", "Coordinates of k are in the reciprocal axes of the conventional cell.", "The remaining notes are on the crystal's structure and ground state.", "A real form can lie above another if it is made at high pressure or temperature. DFT can also misrank two forms, as r²SCAN puts rutile above anatase, and hcp Co above bcc."], "caution": "The crystal's structure or ground state is in some doubt; see the notes after the results.", "structure": {"cell": {"a": 11.963, "b": 4.121, "c": 11.541}, "sites": [["Bi", "4c", 0.0147, 0.25, 0.171], ["Bi", "4c", 0.3449, 0.25, 0.9614], ["Se", "4c", 0.0534, 0.25, 0.633], ["Se", "4c", 0.2161, 0.25, 0.3027], ["Se", "4c", 0.3745, 0.25, 0.5531]], "relaxed_in": "r²SCAN+rVV10", "starting_structure": "a measured one from the Crystallography Open Database"}, "values": {"band_gap_eV": 1.53, "gap_type": "direct", "valence_top_at": "near k = (0, 0, 0.22)", "conduction_bottom_at": "near k = (0, 0, 0.22)", "least_direct_gap_eV": 1.53, "band_gap_with_spin_orbit_eV": 0.99, "least_direct_gap_with_spin_orbit_eV": 0.99}, "measured": ["Measured on Bi2Se3 (tetradymite, R-3m): band gap 0.27 eV (298 K).", "Measured on Bi2Se3 (tetradymite type, R-3m): band gap 0.28 eV.", "Measured on Bi2Se3 (phase not stated): band gap 0.3 eV (approximate value).", "Measured on Bi2Se3 (rhombohedral alpha, R-3m): band gap 0.35 eV."], "ground_state": {"method": "r²SCAN+rVV10", "program": "dft", "energy_above_hull_meV_per_atom": 11, "band_gap_eV": 1.27, "band_gap_with_spin_orbit_eV": 0.79, "magnetic_order": "none"}, "notes_on_the_results": {"notes": ["The remaining notes are on the crystal's structure and ground state.", "The crystal lies 11 meV per atom above another structure of this formula, a measured one (COD 9011965) in space group R-3m.", "The ground state's band edges weren't searched for again with spin–orbit coupling, so its gap with that may be too wide."]}, "run_times": {"this_property": ["HSE06 single point with band energies (20 atoms, 32 k-points, bands at 5 k-points): 62 s on 32 vCPUs (AMD EPYC).", "HSE06 single point with band energies (20 atoms, 6 k-points, bands at 1 k-point): 29 s on 16 vCPUs (AMD EPYC).", "HSE06+SOC single point with band energies (20 atoms, 6 k-points, bands at 1 k-point): 2.0 min on 32 vCPUs (AMD EPYC).", "Together these used 1.7 vCPU-hours."]}}